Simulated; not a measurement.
{"formula": "HfTi2Mo", "space_group": "Immm", "property": "relaxed structure and formation energy", "method": {"name": "r²SCAN", "program": "dft", "known_error": "On alloys and other crystals with few anions or none in our tests, it missed measured formation enthalpies by 0.05 eV per atom and volumes by 1.5% on average. Its competing phases and elements may have used any of our builds. Put on one zero, their energies agreed within 0.13 meV per atom in nine of ten, but about one magnetic run in fifty ended in another state."}, "notes": ["A learned potential took the relaxation's first steps, and DFT finished it. No distortion of lower symmetry was looked for, except any that an order of spins or orbitals brings, so the crystal may be unstable against one.", "The values with spin–orbit coupling rest on a further run, with no atom moved. All the others leave it out.", "The hull is built from a list of measured and predicted phases of these elements, in the same method. Most of those were relaxed by a learned potential and then loosely by DFT, which in a few left the potential's cell as it was.", "In our tests the cohesive energies of 22 transition metals missed by 0.4 eV per atom on average, and a compound carries its elements' errors in proportion.", "The states at the Fermi level are averaged over about 0.1 eV.", "The formation energy is relative to hcp Hf, ω-Ti (lower in r²SCAN than its usual form) and bcc Mo.", "Our list of phases has no other structure of this formula, so none was compared."], "structure": {"cell": {"a": 3.247, "b": 4.717, "c": 9.368}, "sites": [["Hf", "2a", 0, 0, 0], ["Ti", "4j", 0.5, 0, 0.2804], ["Mo", "2c", 0.5, 0.5, 0]], "relaxed_in": "r²SCAN", "before_relaxation": {"source": "a calculated one from the Alexandria database", "space_group": "Immm", "cell": {"a": 3.257, "b": 4.721, "c": 9.358}, "sites": [["Hf", "2a", 0, 0, 0], ["Ti", "4j", 0.5, 0, 0.2785], ["Mo", "2c", 0.5, 0.5, 0]]}}, "values": {"formation_energy_eV_per_atom": -0.052, "energy_above_hull_meV_per_atom": 19, "cohesive_energy_eV_per_atom": 5.39, "band_gap_eV": 0.0, "states_at_fermi_level_per_eV_per_atom": 1.0, "unenhanced_sommerfeld_coefficient_mJ_per_K2_per_mol_of_atoms": 2.36, "density_g_per_cm3": 8.57, "volume_Å3_per_atom": 17.94, "magnetic_order": "none", "formation_energy_with_spin_orbit_eV_per_atom": -0.056, "band_gap_with_spin_orbit_eV": 0.0, "states_at_fermi_level_with_spin_orbit_per_eV_per_atom": 1.0, "dimensions_of_bonding": 3, "is_polar": false, "nearest_neighbours_Å": {"Ti–Mo": 2.62, "Hf–Mo": 2.86}, "neighbours": {"Hf": "4 Mo at 2.86 Å, 8 Ti (4 at 3.09 and 4 at 3.13 Å) and 2 Hf at 3.25 Å", "Ti": "2 Mo at 2.62 Å (77° apart), 6 Ti (4 at 2.92 and 2 at 3.25 Å) and 4 Hf (2 at 3.09 and 2 at 3.13 Å)", "Mo": "4 Ti at 2.62 Å, 4 Hf at 2.86 Å and 2 Mo at 3.25 Å"}, "lowest_mixture_of_other_formulas": [{"formula": "HfTi2", "space_group": "P6/mmm", "share_of_atoms": 0.5, "formation_energy_eV_per_atom": -0.017, "structure_is_from": "OQMD"}, {"formula": "HfMo2", "space_group": "Fd-3m", "share_of_atoms": 0.25, "formation_energy_eV_per_atom": -0.166, "structure_is_from": "the Materials Project"}, {"formula": "Ti2Mo", "space_group": "C2/m", "share_of_atoms": 0.25, "formation_energy_eV_per_atom": -0.087, "structure_is_by_analogy": true}], "energy_above_that_mixture_meV_per_atom": 19}, "notes_on_the_results": {"notes": ["The relaxed crystal is itself among the listed phases, one from Alexandria.", "No lower state came from starting with parallel or opposed spins."]}, "run_times": {"relaxation_and_ground_state": ["The learned potential PET-MAD, first guess at the structure, which DFT may not use (4 atoms): 12 s on 4 vCPUs (AMD EPYC).", "r²SCAN single point, 14 runs: from 9 s (4 atoms, 128 k-points, spin-polarised) to 29 s (8 atoms, 324 k-points, spin-polarised, light settings) on 4 vCPUs (AMD EPYC), summing to 3.6 min.", "r²SCAN single point, 2 runs (8 atoms, 384 k-points, spin-polarised, light settings): 16 to 17 s each on 16 vCPUs (AMD EPYC).", "r²SCAN relaxation (4 atoms, 480 k-points, 7 steps): 18 s on 4 vCPUs (AMD EPYC).", "r²SCAN relaxation (4 atoms, 2,880 k-points, 7 steps): 20 s on 16 vCPUs (AMD EPYC).", "r²SCAN single point with band energies (4 atoms, 648 k-points, bands at 438 k-points): 17 s on 4 vCPUs (AMD EPYC).", "r²SCAN single point with density of states (4 atoms, 2,000 k-points): 20 s on 4 vCPUs (AMD EPYC).", "r²SCAN+SOC single point with density of states (4 atoms, 2,000 k-points): 22 s on 16 vCPUs (AMD EPYC).", "Together these used 39 vCPU-minutes."]}}